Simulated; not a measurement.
{"subject": "Diffusion of one Co adatom on Cu(100) with a quarter monolayer of C", "series": ["Adatoms on Cu(100) with a quarter monolayer of C, in which the adatom changes", "Co adatoms on Cu(100), with a quarter monolayer of an adsorbate, in which the adsorbate changes"], "substrate": "The cell has Cu₈₀C₄ and one adatom, in 10.07 × 10.07 Å at 90°, and is 23.9 Å high. It was cut from the fcc crystal (a = 3.561 Å in r²SCAN+rVV10), with close-packed rows along x, and its lowest 32 atoms are held. The added element's arrangement is a chosen model, p(2×2) and begun in the fourfold hollows, and wasn't compared with others, such as mixed, clustered or misfitted ones. The clean slab was relaxed in each semilocal method, also from one random shake, which found nothing lower by over 0.02 eV. No other reconstruction was tried, whatever the real face does.", "method": {"r²SCAN+rVV10": "Plane-wave PAW in the DFT code, with a cutoff of 510 eV (the middle of a smooth one), 3 × 3 k-points centred on Γ, Gaussian smearing of 0.15 eV extrapolated to zero, and a dipole correction. Spin is collinear, with a free moment. Each site and saddle is converged to 0.03 eV/Å on DFT's own forces, and each saddle's DFT curvature along its path is negative or nearly zero, unless a doubt says otherwise. Forces had an SCF tolerance of 1e-6 eV an atom, which is looser than the default. Each energy had the default, and the program's search for lower electronic states.", "PBEsol": "Converged in the same way at its own lattice constant (+0.1%), with a cutoff of 420 eV. Its points began at r²SCAN+rVV10's, and it had no search of its own for other sites or paths.", "RPBE": "Converged in the same way at its own lattice constant (+3.2%), with a cutoff of 420 eV. Its points began at r²SCAN+rVV10's, and it had no search of its own for other sites or paths.", "search": "The learned potential PET-OMat-S v1.0.0, corrected to this case's 23 r²SCAN+rVV10 points, proposed the structures. From 9 unlike places it found 3 sites and traced 5 paths between sites. Exchange with the surface's atoms isn't covered. Every energy here is DFT's, but which sites a saddle joins, and the stability of each point in other directions, rest on that corrected potential.", "left_out": "The energies have no zero-point or thermal part, and no spin–orbit coupling. The cell is neutral, and the surface has no defects but those named."}, "known_errors": ["No measurement on a strained, capped, alloyed or partly covered metal was compared. Against 87 measured barriers on flat faces, mostly of metals, r²SCAN+rVV10's median error is 26% (0.08 eV), more often too high than too low, which misses our mark of 20%. Between cases that share an adatom or a substrate and differ by over 0.1 eV, it has the right order in 169 of 186 pairs, with a mean error of 47% of the mean difference. The measurements have errors too, and those of different laboratories sometimes differ severalfold. On the 67 that all three have, the median errors are 25% in r²SCAN+rVV10, 26% in PBEsol and 19% in RPBE.", "Against 26 measured adsorption energies of metal atoms, nearly all on metals, r²SCAN+rVV10's median error is 26% (0.53 eV; always guessing the measured median gives 15%), and it binds too strongly in 21. That misses our mark of 10%.", "A harder search from other starts, begun on another potential, was made for 24 random cases of this sort. It changed none of 31 barriers by over 0.03 eV, and 2 more had a value in only one of the searches. Rearranged structures are only met by chance, and it met one over 0.1 eV below the usual search's lowest in 1 of those cases. In one its lowest site was 1.6 eV (20%) higher.", "In 15 random cases on flat metals, two more layers with a finer k-mesh and more vacuum changed barriers by a mean of 0.01 eV (2% of their mean size) and at most 0.03 eV, and adsorption energies by a mean of 0.04 eV (1% or less of their mean size) and at most 0.14 eV. In 1 case the larger cell gave no barrier. In one more the two cells' lowest sites were unlike structures, 2.8 eV apart.", "In 11 random cases on flat metals, a wider cell changed barriers by a mean of 0.01 eV (3% of their mean size) and at most 0.07 eV, and adsorption energies by a mean of 0.04 eV (1% of their mean size) and at most 0.11 eV. In one more the two cells' lowest sites were unlike structures, 1.1 eV apart."], "meanings": "An adsorption energy is from the clean slab and the free atom, and is negative where the atom binds. A barrier for hopping is the highest saddle on the lowest route that was found from the adatom's lowest site to a copy of it, less that site's energy. A structure counts as rearranged, and not as a site, if an atom of the slab has left its place, or if the adatom lies over 2 Å below where it would touch the slab from above (by covalent radii). The capping C isn't counted in that height, so a site may lie between the caps or under them. At a site the C may have moved to the next hollow, but not off the slab.", "energies_eV": {"barrier for hopping, in the easiest direction": {"r²SCAN+rVV10": 0.243, "PBEsol": 0.553, "RPBE": 0.508}, "adsorption energy": {"r²SCAN+rVV10": -3.358, "PBEsol": -4.067, "RPBE": -2.787}}, "agreement_between_methods": ["The barrier for hopping spans 0.310 eV among these 3 methods, or 71% of their mean size.", "The adsorption energy spans 1.280 eV among these 3 methods, or 38% of their mean size.", "They agree on the sign of each energy that more than one of them gives."], "rates_per_second": {"about": "At 25, 100, 250 and 400 °C, for crossing one copy of that saddle from the site that its barrier counts from, by transition-state theory with no tunnelling or recrossing. Every method takes r²SCAN+rVV10's prefactors, which treat the adatom alone, on a held slab, as a quantum harmonic oscillator. The prefactors haven't been checked against measurements, and an error of 0.1 eV in a barrier changes a rate 49-fold at 25 °C and 5.6-fold at 400 °C.", "hopping, in the easiest direction": {"prefactor": "4.4e12, 4.4e12, 4.3e12, 4.3e12 (from vibrations of 3.4, 4.0 and 7.1 THz at the site, and 4.2 and 5.3 THz across the saddle)", "r²SCAN+rVV10": "3.4e8, 2.3e9, 2.0e10, 6.5e10", "PBEsol": "2.0e3, 1.5e5, 2.0e7, 3.1e8", "RPBE": "1.1e4, 6.0e5, 5.5e7, 6.8e8", "fastest_over_slowest": "1.7e5, 1.5e4, 9.7e2, 2.1e2"}}, "routes_in_r²SCAN+rVV10": {"barrier for hopping, in the easiest direction": "Routes of this height span the whole plane. On the corrected potential one of them has 5 moves, of 1.4, 1.5, 0.5, 0.5 and 1.5 Å, and advances by (0.0, -5.0) Å."}, "sites_and_saddles_in_r²SCAN+rVV10": {"lowest site": {"place": "0.5 Å from a bridge", "nearest_neighbours_A": "1 C at 1.88, 2 Cu at 2.33, 2 Cu at 2.73", "height_over_the_clean_slab's_outermost_atom_A": 1.34, "most_displaced_atom_of_the_slab": "C, by 0.45 Å", "adatom's_Bader_charge_e": 0.46, "adatom's_Hirshfeld_moment_muB": 2.01, "cell's_moment_muB": 1.97, "change_in_the_work_function_eV": -0.48, "atoms_around_the_adatom_A": "Co 0.00 0.00 0.00; C -1.64 0.00 -0.92; Cu -0.58 -1.40 -1.77; Cu -0.58 1.40 -1.77; Cu 1.85 -1.28 -1.55; Cu 1.85 1.28 -1.55; C 3.22 0.00 -1.32; Cu 0.69 0.00 -3.49; Cu -3.04 1.24 -1.58; Cu -3.04 -1.24 -1.59; Cu -1.82 0.00 -3.51; Cu -0.51 -3.77 -1.66; Cu -0.51 3.77 -1.66"}, "saddle of the hop": {"energy_over_the_lowest_site_eV": 0.243, "place": "a fourfold hollow", "nearest_neighbours_A": "2 Cu at 2.40, 2 Cu at 2.41", "height_over_the_clean_slab's_outermost_atom_A": 1.19, "most_displaced_atom_of_the_slab": "C, by 0.18 Å", "adatom's_Bader_charge_e": 0.42, "adatom's_Hirshfeld_moment_muB": 2.06, "cell's_moment_muB": 2.03, "change_in_the_work_function_eV": -0.4, "adatom's_rough_share_of_the_motion_along_the_path": 0.63, "atoms_around_the_adatom_A": "Co 0.00 0.00 0.00; Cu 1.24 -1.39 -1.53; Cu 1.24 1.39 -1.53; Cu -1.24 -1.38 -1.53; Cu -1.24 1.38 -1.53; C 2.42 0.00 -1.04; C -2.43 0.00 -1.04; Cu 0.00 0.00 -3.33; Cu 2.51 0.00 -3.30; Cu -2.51 0.00 -3.30; Cu 0.00 -2.54 -3.32; Cu 0.00 2.54 -3.32"}, "other site 1": {"energy_over_the_lowest_site_eV": 0.138, "place": "0.3 Å from a fourfold hollow", "nearest_neighbours_A": "1 C at 1.79, 1 Cu at 2.56, 1 Cu at 2.58", "height_over_the_clean_slab's_outermost_atom_A": 1.67, "most_displaced_atom_of_the_slab": "C, by 0.10 Å", "adatom's_Bader_charge_e": 0.4, "adatom's_Hirshfeld_moment_muB": 1.93, "cell's_moment_muB": 1.74, "change_in_the_work_function_eV": -0.74, "atoms_around_the_adatom_A": "Co 0.00 0.00 0.00; C -0.31 -0.03 -1.76; Cu 1.04 1.32 -1.93; Cu 1.03 -1.38 -1.93; Cu -1.65 1.31 -1.94; Cu -1.65 -1.37 -1.94; Cu -0.33 -0.04 -3.79; Cu 3.43 1.26 -1.96; Cu 3.43 -1.36 -1.96"}}, "clean_surface": {"work_function_eV": {"r²SCAN+rVV10": 5.07, "PBEsol": 5.06, "RPBE": 4.74}, "top_layer's_d_band_centre_from_the_Fermi_level_eV": {"r²SCAN+rVV10": {"Cu": -3.12}}}, "free_atom": {"moment_muB": {"r²SCAN+rVV10": 3.0, "PBEsol": 3.0, "RPBE": 3.0}}, "run_times": ["r²SCAN+rVV10 relaxation of a bulk metal in the DFT code (1 atoms): 8 s on 8 vCPUs (AMD EPYC).", "r²SCAN+rVV10 relaxation of a clean slab (84 atoms): 483 s on 16 vCPUs (AMD EPYC).", "search for sites and paths on the learned potential PET-OMat-S v1.0.0 (85 atoms): 98 s on 8 vCPUs (AMD EPYC).", "r²SCAN+rVV10 single points that steer the search in the DFT code, 5 runs (85 atoms): 268 to 1,928 s each on 16 vCPUs (AMD EPYC, AMD EPYC 9755, Intel Xeon 6975P-C, Intel Xeon Platinum 8488C).", "search for sites and paths on the learned potential PET-OMat-S v1.0.0, corrected to the DFT points so far, 3 runs (85 atoms): 164 to 240 s each on 8 vCPUs (AMD EPYC).", "r²SCAN+rVV10 points that settle a minimum, and its search for lower states, in the DFT code, 2 runs (85 atoms): 2,405 to 2,490 s each on 16 vCPUs (AMD EPYC, Intel Xeon).", "r²SCAN+rVV10 points that settle a saddle, and its search for lower states, in the DFT code, 2 runs (85 atoms): 1,422 to 1,638 s each on 16 vCPUs (AMD EPYC, Intel Xeon).", "r²SCAN+rVV10 single point of a clean slab, with the search for lower states, in the DFT code (84 atoms): 801 s on 16 vCPUs (Intel Xeon 6975P-C).", "r²SCAN+rVV10 states of a free atom in the DFT code (1 atoms): 152 s on 8 vCPUs (AMD EPYC).", "r²SCAN+rVV10 single points for the adatom's vibrations in the DFT code, 2 runs (85 atoms): 1,833 to 2,734 s each on 16 vCPUs (Intel Xeon).", "PBEsol relaxation of a bulk metal in the DFT code (1 atoms): 7 s on 8 vCPUs (AMD EPYC).", "PBEsol relaxation of a clean slab, 2 runs (84 atoms): 35 to 234 s each on 16 vCPUs (AMD EPYC).", "PBEsol single point of a clean slab, with the search for lower states, in the DFT code (84 atoms): 226 s on 16 vCPUs (AMD EPYC).", "PBEsol states of a free atom in the DFT code (1 atoms): 26 s on 8 vCPUs (AMD EPYC).", "PBEsol points that settle a minimum, and its search for lower states, in the DFT code, 2 runs (85 atoms): 542 to 1,893 s each on 16 vCPUs (Intel Xeon).", "PBEsol points that settle a saddle, and its search for lower states, in the DFT code, 2 runs (85 atoms): 659 to 1,715 s each on 16 vCPUs (Intel Xeon).", "RPBE relaxation of a bulk metal in the DFT code (1 atoms): 6 s on 8 vCPUs (AMD EPYC).", "RPBE relaxation of a clean slab, 2 runs (84 atoms): 21 to 281 s each on 16 vCPUs (AMD EPYC).", "RPBE single point of a clean slab, with the search for lower states, in the DFT code (84 atoms): 268 s on 16 vCPUs (AMD EPYC).", "RPBE states of a free atom in the DFT code (1 atoms): 30 s on 8 vCPUs (AMD EPYC).", "RPBE points that settle a minimum, and its search for lower states, in the DFT code, 2 runs (85 atoms): 718 to 932 s each on 16 vCPUs (AMD EPYC, Intel Xeon).", "RPBE points that settle a saddle, and its search for lower states, in the DFT code, 2 runs (85 atoms): 1,243 to 3,976 s each on 16 vCPUs (AMD EPYC, Intel Xeon)."]}